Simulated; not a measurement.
{"material": "amorphous Sb₂₉Ge₁₄Te₅₇", "family": "selector and phase-change alloys", "design": {"base": "Te", "second": "Ge", "second_percent": 14, "third": "Sb", "third_percent": 29, "fourth": null, "fourth_percent": 0}, "nominal_atomic_percent": {"Ge": 14.0, "Sb": 29.0, "Te": 57.0}, "method": "One cell of this glass, which learned potentials quenched from the melt and DFT then relaxed. One cell's values scatter about the glass's. The melts were cooled under a load, which was chosen to bring six trial glasses near their measured densities. So fast a quench leaves more disorder than a real glass has, and the composition may really crystallise or unmix. VASP then calculated the cells in r²SCAN+rVV10 at one k-point, without spin. A cell counts as relaxed if no force is over 0.15 eV/Å. A learned potential proposes how the ions follow a strain or a field, and directions in which it slides are pinned. That can leave one cell's modulus a fifth too high. The moduli are Voigt's averages, an upper bound. Neighbours are counted within 0.4 Å of the sum of their covalent radii but not across four-membered rings, and their means are over the atoms. The mean bond length averages each kind of bond's median. The formation energy is from the elements' crystals and molecules, whose runs had their own cutoff and k-meshes, with no correction. The electrons' responses are plain r²SCAN's. The spectrum is of independent electrons on a finer mesh, with the empty bands raised by HSE06's shift. Tauc's line is fitted where α is 100,000 to 400,000 per cm. The index is at 1550 nm, from that spectrum alone. The index leaves out the defects' absorption, below the Tauc gap or under 0.25 eV in r²SCAN. A nearly gapless cell's index can be a fifth from the others'.", "check_against_measurements": {"summary": "Against measurements on chalcogenide films and glasses, this method's mean error, and its root-mean-square error in a change, were: density 3% low and 4% (32 cases, and 1 with no value); Young's modulus 14% low and 20% (32 cases); index 7% high and 11% (18 cases); dielectric constant κ 4% high and 24% (8 cases, and 2 with no value); Tauc gap 22% low and 29% (27 cases). Over amorphous materials of all sorts, they were 1% high and 2% for 50 bond lengths, and 1% high and 13% for 53 coordination numbers. Between like materials the Tauc gap did no better than predicting no change. There were too few cases to judge dielectric constant κ. No formation energy or thermal conductivity was compared.", "properties": {"density": {"bar": "met", "least_change_taken_as_resolved": "10%"}, "Young's modulus": {"bar": "missed, with an error in a change of 20%, against a bar of 13% and 44% for predicting no change", "least_change_taken_as_resolved": "22%"}, "refractive index": {"bar": "missed, with an error in a change of 11%, against a bar of 3.5% and 22% for predicting no change", "least_change_taken_as_resolved": "13%"}, "mean bond length": {"bar": "missed, with an error in a change of 2.7% among films, against a bar of 2% and 22% for predicting no change", "least_change_taken_as_resolved": "4%"}, "mean coordination number": {"bar": "missed, with an error in a change of 13% (15% among films), against a bar of 10% and 69% for predicting no change", "least_change_taken_as_resolved": "17%"}}, "failed": {"Tauc gap, between like materials": "an error in a change of 29%, against a bar of 9% and 24% for predicting no change"}}, "atoms_in_the_cell": {"Ge": 14, "Sb": 30, "Te": 58}, "density_g_per_cm3": 5.603, "youngs_modulus_gpa": 21.844, "mean_coordination": 2.706, "mean_bond_length_angstrom": 2.826, "formation_energy_ev_per_atom": 0.018, "bulk_modulus_gpa": 19.077, "shear_modulus_gpa": 8.343, "failures": [], "structure_from_the_learned_potential": {"cubic_cell_side_angstrom": 15.121, "positions_angstrom": {"Ge": [[14.148, 10.746, 9.685], [4.318, 4.911, 13.354], [4.962, 7.794, 0.418], [7.985, 1.312, 13.075], [13.552, 1.305, 3.283], [2.508, 9.415, 4.316], [3.223, 14.927, 8.16], [13.949, 9.732, 5.849], [7.74, 12.726, 11.755], [14.279, 2.964, 11.08], [10.486, 8.865, 5.195], [4.294, 0.003, 3.891], [9.817, 6.488, 8.335], [12.882, 6.946, 2.808]], "Sb": [[1.274, 9.297, 1.952], [14.144, 2.08, 7.296], [3.777, 6.347, 7.393], [8.654, 13.344, 3.666], [11.966, 9.06, 1.385], [11.484, 0.438, 9.619], [12.033, 14.424, 0.25], [11.778, 12.503, 7.631], [11.843, 9.605, 8.857], [5.186, 11.074, 2.711], [4.778, 11.182, 13.674], [0.597, 11.284, 13.307], [2.359, 10.374, 8.072], [2.501, 3.294, 9.831], [0.694, 7.017, 13.306], [9.333, 5.07, 4.119], [11.371, 2.89, 14.089], [8.613, 14.761, 6.249], [0.831, 5.078, 0.372], [8.098, 4.772, 14.789], [0.196, 4.668, 6.987], [6.904, 4.528, 8.994], [0.566, 0.264, 14.028], [1.931, 14.18, 2.817], [11.102, 6.516, 12.35], [5.511, 11.71, 6.815], [4.011, 0.698, 12.679], [6.774, 2.366, 2.328], [6.977, 14.017, 9.542], [10.467, 12.628, 12.005]], "Te": [[7.449, 10.953, 4.557], [1.073, 9.349, 10.485], [2.688, 0.838, 0.705], [10.485, 12.006, 14.748], [4.362, 2.598, 3.719], [3.989, 12.587, 9.344], [5.931, 2.822, 14.251], [14.647, 13.031, 0.32], [9.487, 8.452, 2.855], [14.748, 12.17, 7.498], [12.221, 3.196, 9.216], [6.642, 10.386, 11.652], [3.427, 8.603, 13.395], [6.225, 5.384, 6.428], [8.779, 8.521, 7.078], [9.61, 4.066, 12.034], [13.784, 12.509, 11.574], [6.499, 14.12, 13.59], [11.513, 0.015, 6.466], [8.544, 12.3, 7.882], [4.817, 1.282, 9.913], [11.521, 4.738, 2.08], [4.865, 9.048, 8.255], [12.507, 3.337, 4.551], [4.816, 8.376, 3.816], [8.905, 2.227, 4.211], [2.727, 3.49, 6.793], [12.067, 14.276, 3.117], [1.931, 2.977, 12.801], [9.444, 4.188, 7.25], [7.999, 6.889, 10.155], [2.706, 11.665, 1.008], [13.856, 2.008, 0.814], [6.732, 10.369, 0.427], [7.004, 5.33, 2.405], [13.971, 9.022, 14.018], [6.235, 14.308, 2.284], [8.767, 1.125, 9.675], [9.413, 1.206, 0.281], [0.658, 1.084, 4.599], [10.379, 6.883, 0.004], [0.303, 6.297, 2.933], [2.97, 11.841, 5.28], [5.38, 14.732, 6.289], [6.564, 6.76, 13.539], [13.462, 5.11, 13.03], [1.102, 8.236, 6.184], [11.295, 11.372, 5.056], [10.195, 9.937, 11.111], [12.462, 7.112, 5.408], [0.409, 0.897, 9.471], [3.604, 5.296, 0.873], [12.3, 6.737, 9.15], [0.346, 5.301, 9.74], [14.186, 10.554, 3.214], [12.469, 0.856, 12.456], [2.089, 13.846, 12.022], [4.304, 5.657, 10.124]]}}, "structure_relaxed_by_dft": {"cubic_cell_side_angstrom": 15.294, "positions_angstrom": {"Ge": [[14.351, 10.903, 9.86], [4.349, 5.146, 13.546], [4.94, 7.99, 0.501], [8.109, 1.372, 13.15], [13.71, 1.316, 3.214], [2.583, 9.55, 4.413], [3.132, 14.917, 8.292], [14.127, 9.785, 5.89], [7.975, 12.82, 12.012], [14.35, 2.927, 11.237], [10.609, 8.955, 5.104], [4.333, 0.037, 3.991], [9.983, 6.442, 8.298], [13.069, 7.001, 2.741]], "Sb": [[1.364, 9.521, 2.032], [14.137, 2.085, 7.442], [3.622, 6.382, 7.692], [8.723, 13.462, 3.831], [12.108, 9.13, 1.345], [11.417, 0.292, 9.435], [12.225, 14.598, 0.235], [11.99, 12.551, 7.771], [12.039, 9.892, 9.009], [5.348, 11.195, 2.801], [4.902, 11.309, 13.906], [0.674, 11.393, 13.474], [2.399, 10.439, 8.286], [2.486, 3.347, 9.915], [0.673, 7.05, 13.475], [9.674, 4.629, 4.344], [11.575, 2.871, 14.159], [8.601, 14.936, 6.389], [0.881, 5.145, 0.418], [8.185, 4.907, 15.009], [15.184, 4.777, 7.174], [6.845, 4.63, 9.318], [0.592, 0.304, 14.186], [1.936, 14.472, 2.912], [11.324, 6.555, 12.238], [5.48, 11.824, 6.96], [4.076, 0.78, 12.705], [6.75, 2.45, 2.302], [7.181, 14.039, 9.784], [10.701, 12.749, 12.25]], "Te": [[7.546, 11.06, 4.727], [1.05, 9.379, 10.607], [2.707, 0.872, 0.76], [10.726, 12.124, 14.999], [4.431, 2.651, 3.852], [4.009, 12.631, 9.508], [6.065, 3.012, 14.298], [14.872, 13.201, 0.261], [9.624, 8.667, 2.732], [14.907, 12.235, 7.607], [12.18, 3.092, 9.351], [6.744, 10.526, 11.871], [3.466, 8.782, 13.579], [6.121, 5.392, 6.753], [8.902, 8.434, 6.969], [9.81, 4.093, 12.16], [14.05, 12.66, 11.757], [6.611, 14.372, 13.685], [11.346, 0.383, 6.53], [8.71, 12.478, 7.985], [4.745, 1.257, 9.907], [11.705, 4.897, 1.827], [4.912, 9.137, 8.253], [12.667, 3.513, 4.294], [4.886, 8.491, 3.888], [8.974, 1.937, 4.041], [2.492, 3.753, 6.812], [12.413, 14.351, 3.133], [1.987, 3.043, 12.853], [9.294, 4.111, 7.281], [8.266, 6.965, 10.223], [2.774, 11.877, 1.124], [14.045, 1.991, 0.759], [6.857, 10.484, 0.504], [7.228, 5.318, 2.542], [14.178, 9.137, 14.101], [6.327, 14.428, 2.446], [8.749, 1.09, 9.834], [9.582, 1.281, 0.156], [0.639, 1.324, 4.561], [10.568, 7.067, 15.104], [0.323, 6.403, 2.922], [3.038, 11.986, 5.322], [5.273, 14.921, 6.432], [6.588, 6.899, 13.799], [13.67, 5.2, 13.19], [1.162, 8.294, 6.197], [11.428, 11.469, 5.169], [10.396, 10.097, 11.251], [12.583, 7.224, 5.342], [0.454, 1.048, 9.535], [3.654, 5.444, 0.927], [12.446, 6.38, 9.171], [0.248, 5.312, 9.921], [14.375, 10.691, 3.285], [12.663, 0.795, 12.574], [2.171, 14.075, 12.193], [4.357, 5.791, 10.397]]}}, "run_times": ["melt and quench on a learned NEP in LAMMPS, and an anneal on PET-MAD-S 1.6, 6 runs (98 to 102 atoms): 1,536 to 1,725 s each on 4 vCPUs (AMD EPYC).", "r²SCAN+rVV10 relaxation in VASP, 6 runs (98 to 102 atoms): 1,026 to 2,448 s each on 16 vCPUs (AMD EPYC).", "a step, with no result, 4 runs: 119 to 12,245 s each on 16 vCPUs (AMD EPYC, Intel Xeon).", "r²SCAN+rVV10 elastic constants in VASP, 6 runs (98 to 102 atoms): 863 to 2,704 s each on 16 vCPUs (AMD EPYC, Intel Xeon).", "HSE06 levels in VASP, 4 runs (98 to 102 atoms): 178 to 293 s each on 16 vCPUs (AMD EPYC).", "r²SCAN optical spectrum in VASP, 4 runs (98 to 102 atoms): 657 to 872 s each on 16 vCPUs (AMD EPYC)."]}